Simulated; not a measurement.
{"formula": "La2IrGa7", "space_group": "P-4m2", "property": "Bader charges", "method": {"name": "r²SCAN, with Bader's analysis of the density", "program": "our DFT code", "known_error": "In our tests on over 100 crystals, our DFT code's and VASP's mean charges of an element differed by 0.01 e in the median, and by about 0.3 e at most, in perchlorates, where our DFT code's match a calculation with all the electrons."}, "notes": ["Sites are numbered by element in the order of the structure's list, and are given only where an element's atoms differ by 0.05 e or more.", "A Bader charge is not an oxidation state: in a salt it's usually smaller, and in an alloy it also counts how the atoms share the space.", "Our own script averages the atoms' charges, and gives any maximum of the density on a bond between two like atoms of a non-metal or metalloid to those atoms.", "Electrons between the atoms, as in an electride, count as an atom's unless the density has a maximum there.", "The values leave out spin–orbit coupling."], "structure": {"cell": {"a": 4.307, "c": 10.635}, "sites": [["La", "2g", 0, 0.5, 0.2448], ["Ir", "1a", 0, 0, 0], ["Ga", "1b", 0.5, 0.5, 0], ["Ga", "1c", 0.5, 0.5, 0.5], ["Ga", "1d", 0, 0, 0.5], ["Ga", "2g", 0, 0.5, 0.6367], ["Ga", "2g", 0, 0.5, 0.8746]], "relaxed_in": "r²SCAN", "starting_structure": "a calculated one from the Alexandria database"}, "values": {"mean_charges_e": {"La": 1.48, "Ir": -1.37, "Ga": -0.23}, "charges_of_unlike_sites_e": {"Ga1": -0.02, "Ga2": -0.23, "Ga3": -0.22, "Ga4": -0.49, "Ga5": -0.07}, "mean_basin_volumes_Å3": {"La": 22.6, "Ir": 24.6, "Ga": 18.2}}, "ground_state": {"method": "r²SCAN", "program": "our DFT code", "energy_above_hull_meV_per_atom": 85, "magnetic_order": "none"}, "run_times": {"this_property": ["Our DFT code, r²SCAN single point with Bader charges (10 atoms, 432 k-points): 58 s on 4 vCPUs (Intel Xeon)."]}}